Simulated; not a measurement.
{"formula": "Pd4Ge", "space_group": "Cmmm", "property": "surface energy and work function", "of": {"face": "(1 1 0)", "termination": "Pd, with Pd at 0.76 Å and Ge at 1.32 Å beneath it as cut"}, "method": {"name": "r²SCAN on a slab", "program": "dft", "known_error": "In our r²SCAN tests, work functions were 0.2 eV too low on average and up to 0.7 (37 faces of 16 crystals), and five elements' mean surface energies within 21% of measurement; compounds' are untested."}, "notes": ["The surface stress is rough: in our test on one face of a metal, it went from 0.8 to 1.9 N/m with the mesh and the thickness.", "The cut breaks 33.1 Pd–Pd (2.81 to 2.94 Å) and 9.5 Pd–Ge (2.49 Å) bonds per nm², for the two new faces together.", "The slab is bare and stoichiometric. A learned potential (PET-OMat) chose its cut and starting positions, from which r²SCAN relaxed it. A reconstruction may have been missed, and no other thickness was tried."], "values": {"surface_energy_J_per_m2": 1.33, "work_function_eV": 4.59, "tensile_surface_stress_averaged_over_directions_N_per_m": 0.8, "outer_atoms_move_out_from_slab_middle_A": {"Pd": -0.14}}, "structure": {"cell": {"a": 4.026, "b": 9.991, "c": 3.928}, "sites": [["Pd", "4i", 0, 0.3527, 0], ["Pd", "4j", 0, 0.1496, 0.5], ["Ge", "2a", 0, 0, 0]], "relaxed_in": "r²SCAN", "starting_structure": "a calculated one from the Alexandria database", "slab": {"atoms": 20, "thickness_A": 14.9, "surface_cell": {"a": 3.93, "b": 5.39, "gamma": 90.0}}}, "ground_state": {"method": "r²SCAN", "program": "dft", "energy_above_hull_meV_per_atom": 29, "magnetic_order": "none"}, "run_times": {"this_property": ["The learned potential PET-OMat, first guess at the structure, which DFT may not use (5 atoms): 8 s on 4 vCPUs (AMD EPYC).", "The learned potential PET-OMat, screening and relaxations of candidate slabs, 3 runs (at most 112 atoms): from 29 s (1 face) to 3.1 min (13 faces) on 16 vCPUs (AMD EPYC), summing to 4.3 min.", "r²SCAN relaxation in a fixed cell, 4 runs (cell with vacuum): from 22 s (20 atoms, 81 k-points, 3 steps) to 2.1 min (40 atoms, 36 k-points, 4 steps) on 16 vCPUs, summing to 3.7 min.", "r²SCAN single point, 7 runs: from 7 s (5 atoms, 3,332 k-points) to 83 s (30 atoms, 100 k-points, cell with vacuum) on 16 vCPUs, summing to 4.8 min.", "r²SCAN single point (5 atoms, 2,772 k-points): 58 s on 4 vCPUs (Intel Xeon).", "Together these used 3.5 vCPU-hours.", "These runs were for 4 cuts of its faces together."]}}